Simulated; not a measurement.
{"formula": "VP2O7", "space_group": "P-1", "property": "altermagnetism and spin splitting", "method": {"name": "r²SCAN+U (U = 1 eV on V)", "program": "dft", "known_error": "Its classing of a given order agreed with a second analysis for all 137 antiferromagnets in our tests, so it is as sure as the calculated order and structure."}, "notes": ["These values belong to the calculated collinear order, which may well not be the real one, and another order would have others.", "The remaining notes are on the crystal's structure and ground state.", "r²SCAN+U can choose the wrong magnetic order, or give one to a crystal that really has none.", "A U can give moments to a compound with one d electron that really has none, as it does the metal SrVO₃, and VO₂, whose ions really pair."], "caution": "The crystal's structure or ground state is in some doubt; see the notes after the results.", "structure": {"cell": {"a": 5.112, "b": 6.616, "c": 7.929, "alpha": 69.7, "beta": 87.49, "gamma": 88.11}, "sites": [["V", "2i", 0.2372, 0.2013, 0.2295], ["P", "2i", 0.2411, 0.1068, 0.6708], ["P", "2i", 0.2849, 0.4678, 0.8022], ["O", "2i", 0.0371, 0.9485, 0.2567], ["O", "2i", 0.0881, 0.6498, 0.7408], ["O", "2i", 0.2031, 0.2966, 0.9829], ["O", "2i", 0.2735, 0.1185, 0.4754], ["O", "2i", 0.2843, 0.3484, 0.6587], ["O", "2i", 0.4378, 0.461, 0.1981], ["O", "2i", 0.447, 0.9631, 0.7866]], "relaxed_in": "r²SCAN+U (U = 1 eV on V)", "starting_structure": "a calculated one from the Alexandria database"}, "values": {"is_altermagnet": false, "largest_spin_moment_within_a_sphere_μB": 0.8}, "ground_state": {"method": "r²SCAN+U", "program": "dft", "energy_above_hull_meV_per_atom": 0, "magnetic_order": "antiferromagnetic", "kind_of_order_is_decided_in_this_method": false}, "notes_on_the_results": {"notes": ["In the calculated order, spins are parallel out to 4.99 Å, and opposed in all of the V–V pairs at 5.03 Å and in all at 5.09 Å. The real crystal's pattern can be another.", "It isn't an altermagnet, since a translation takes one spin's atoms to the other's, which makes the two spins' bands the same at every k-point. None of the orders that were searched is one.", "The remaining notes are on the crystal's structure and ground state.", "The magnetic order is undecided, since the lowest states are too close to rank with confidence.", "The gap depends on the order: in r²SCAN+U and on the same k-points, another state, with a net moment of 1.0 μB per formula unit, has a gap that is 0.29 eV narrower."]}}